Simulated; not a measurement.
{"formula": "Cs4PbO3", "space_group": "P2_1", "property": "relaxed structure and formation energy", "method": {"name": "r²SCAN+rVV10", "program": "our DFT code"}, "notes": ["The values with spin–orbit coupling rest on a further run, with no atom moved. All the others leave it out. In our tests on six compounds, our DFT code and VASP differed by 0.01 eV per atom on average in the coupling's effect on the formation energy.", "The hull is built from a list of measured and predicted phases of these elements, in the same method. Most of those were relaxed by a learned potential and then loosely by DFT, which in a few left the potential's cell as it was.", "Without spin–orbit coupling, which lowers free atoms of Tl, Pb, Bi and Po, the cohesive energy is too high.", "A label such as Cs1 counts that element's sites, in the structure's order.", "The formation energy is relative to bcc Cs, fcc Pb and O₂ molecules.", "A real form can lie above another if it is made at high pressure or temperature. DFT can also misrank two forms, as r²SCAN puts rutile above anatase, and hcp Co above bcc.", "The gap in r²SCAN+rVV10 is typically 20 to 30% too narrow, by our tests."], "caution": "Some of these results are doubtful; see the notes after them.", "structure": {"cell": {"a": 11.53, "b": 7.187, "c": 11.812, "beta": 111.19}, "sites": [["Cs", "2a", 0.0377, -0.0214, 0.4272], ["Cs", "2a", 0.0085, 0.2105, 0.9087], ["Cs", "2a", 0.1613, 0.5, 0.396], ["Cs", "2a", 0.1887, 0.822, 0.8232], ["Cs", "2a", 0.3292, 0.5731, 0.1504], ["Cs", "2a", 0.364, 0.8721, 0.6179], ["Cs", "2a", 0.4543, 0.0783, 0.0822], ["Cs", "2a", 0.4725, 0.3713, 0.5994], ["Pb", "2a", 0.2124, 0.0764, 0.226], ["Pb", "2a", 0.2532, 0.3162, 0.7843], ["O", "2a", 0.1025, 0.1334, 0.67], ["O", "2a", 0.2081, 0.9503, 0.0564], ["O", "2a", 0.2501, 0.5318, 0.6543], ["O", "2a", 0.2483, 0.8206, 0.3301], ["O", "2a", 0.3932, 0.2072, 0.2946], ["O", "2a", 0.4212, 0.1654, 0.8018]], "relaxed_in": "r²SCAN+rVV10", "before_relaxation": {"source": "a measured one from the Crystallography Open Database", "space_group": "P2_1", "cell": {"a": 11.762, "b": 7.344, "c": 11.881, "beta": 111.52}, "sites": [["Cs", "2a", 0.0402, 0, 0.4235], ["Cs", "2a", 0.0417, 0.2607, 0.9297], ["Cs", "2a", 0.1447, 0.5016, 0.3655], ["Cs", "2a", 0.1714, 0.7855, 0.8372], ["Cs", "2a", 0.3288, 0.5565, 0.1497], ["Cs", "2a", 0.3583, 0.8385, 0.6239], ["Cs", "2a", 0.4557, 0.0899, 0.0598], ["Cs", "2a", 0.457, 0.3609, 0.5781], ["Pb", "2a", 0.2335, 0.0631, 0.2392], ["Pb", "2a", 0.2534, 0.309, 0.7582], ["O", "2a", 0.1026, 0.1267, 0.6829], ["O", "2a", 0.2248, 0.9435, 0.075], ["O", "2a", 0.2355, 0.521, 0.6355], ["O", "2a", 0.2661, 0.8471, 0.3653], ["O", "2a", 0.3979, 0.2095, 0.2933], ["O", "2a", 0.4192, 0.1636, 0.7931]]}}, "values": {"formation_energy_eV_per_atom": -1.357, "energy_above_hull_meV_per_atom": 26, "cohesive_energy_eV_per_atom": 3.2, "band_gap_eV": 2.27, "gap_is_direct": false, "least_direct_gap_eV": 2.31, "density_g_per_cm3": 5.73, "volume_Å3_per_atom": 28.52, "magnetic_order": "none", "formation_energy_with_spin_orbit_eV_per_atom": -1.341, "band_gap_with_spin_orbit_eV": 2.29, "least_direct_gap_with_spin_orbit_eV": 2.32, "dimensions_of_bonding": 3, "is_polar": true, "nearest_neighbours_Å": {"Pb–O": 2.16, "Cs–O": 2.74}, "neighbours": {"Cs1": "4 O at 2.91 to 3.24 Å [CsO₄, with angles of 67 to 141°]", "Cs2": "4 O at 2.99 to 3.41 Å [CsO₄, with angles of 59 to 154°]", "Cs3": "3 O (1 at 2.74, 1 at 2.86 and 1 at 3.01 Å) [CsO₃, with angles of 96, 101 and 102°; 1 more O at 3.92 Å]", "Cs4": "4 O (3 at 2.82 to 3.14 and 1 at 3.72 Å), 2 Pb at 3.69 and 3.77 Å and 1 Cs at 3.69 Å [CsO₄, all to one side, with angles of 62 to 151°]", "Cs5": "4 O at 2.81 to 3.16 Å [CsO₄, all to one side, with angles of 63 to 161°]", "Cs6": "5 O (4 at 2.87 to 3.19 and 1 at 3.79 Å) and 3 Cs (2 at 3.69 and 1 at 3.70 Å)", "Cs7": "5 O at 2.89 to 3.71 Å and 3 Pb (1 at 3.68, 1 at 3.75 and 1 at 3.84 Å)", "Cs8": "5 O (4 at 2.90 to 3.09 and 1 at 3.58 Å)", "Pb1 and Pb2": "3 O at 2.16 to 2.21 Å [PbO₃ trigonal pyramid]", "O1": "1 Pb at 2.21 Å and 6 Cs (4 at 2.82 to 3.01 and 2 at 3.41 to 3.79 Å)", "O2": "1 Pb at 2.18 Å and 5 Cs at 2.84 to 3.18 Å", "O3": "1 Pb at 2.17 Å and 6 Cs (5 at 2.86 to 3.14 and 1 at 3.71 Å)", "O4 and O6": "1 Pb at 2.16 to 2.17 Å and 6 Cs at 2.74 to 3.72 Å", "O5": "1 Pb at 2.16 Å and 5 Cs (4 at 2.87 to 3.08 and 1 at 3.58 Å)"}, "shortest_distances_of_other_pairs_Å": {"Cs–Pb": 3.58, "Cs–Cs": 3.62}, "lowest_mixture_of_other_formulas": [{"formula": "Cs6Pb2O5", "space_group": "P-1", "share_of_atoms": 0.812, "formation_energy_eV_per_atom": -1.406, "structure_is_by_analogy": true}, {"formula": "Cs2O", "space_group": "R-3m", "share_of_atoms": 0.188, "formation_energy_eV_per_atom": -1.195, "structure_is_from": "the Materials Project"}], "energy_above_that_mixture_meV_per_atom": 9}, "measured": ["Measured at an unlisted temperature: a = 11.762 Å, b = 7.344 Å, c = 11.881 Å and β = 111.52° (Stoll et al., Zeitschrift für anorganische und allgemeine Chemie 564, 45, 1988; COD 1541012). The relaxed volume is 4.4% smaller. In the measured cell, the relaxed fractional coordinates put the farthest atom 0.54 Å from its measured place. One Cs atom's 3 nearest O in the measured crystal lie at a mean of 3.10 Å, and in the relaxed one the same atoms lie at a mean of 2.93 Å. One Pb atom's 3 nearest O in the measured crystal lie at a mean of 2.11 Å, and in the relaxed one the same atoms lie at a mean of 2.17 Å. Either the calculation or the measurement may be at fault, since published coordinates are often much less sure than the cell.", "Measured: volume 29.84 Å³/atom (diffraction)."], "notes_on_the_results": {"notes": ["DFT reaches this structure both by itself and after a learned potential has taken the relaxation's first steps. No distortion of lower symmetry was looked for, except any that an order of spins or orbitals brings, so the crystal may be unstable against one.", "The crystal's relaxation moved far from the starting structure.", "The crystal lies 26 meV per atom above another structure of this formula, one built by analogy with a form of Cs₄SnO₃, in space group P-1. That structure has a formation energy of −1.383 eV per atom and 29.0 Å³ per atom, and is listed with 32 atoms in its primitive cell. On its own mesh of k-points, that structure's gap is 2.7 eV in r²SCAN+rVV10.", "The relaxed crystal is itself among the listed phases, one from the Materials Project, and the Materials Project or the COD lists a sample in its space group.", "No moments survive from a start with parallel spins.", "The band gap is indirect, from a point near k = (0.49, 0.4, 0.03) to the zone-boundary point k = (0.5, 0, −0.5). The least direct gap lies at a point near k = (0.5, 0.25, 0). Here k is in the reciprocal axes of the conventional cell."], "on_the_method": {"known_error": "On compounds with a large volume per atom in our tests, it missed measured formation enthalpies by 0.06 eV per atom and volumes by 1.7% on average. Its competing phases and elements may have used any of our builds. Put on one zero, their energies agreed within 0.13 meV per atom in nine of ten, but about one magnetic run in fifty ended in another state."}}, "run_times": {"relaxation_and_ground_state": ["The learned potential PET-MAD, first guess at the structure, which DFT may not use (32 atoms): 19 s on 4 vCPUs (AMD EPYC).", "Our DFT code, r²SCAN+rVV10 single point, 3 runs (32 atoms): from 22 s (12 k-points, spin-polarised) to 34 s (48 k-points) on 16 vCPUs (AMD EPYC), summing to 78 s.", "Our DFT code, r²SCAN+rVV10 single point (32 atoms, 9 k-points): 25 s on 4 vCPUs (AMD EPYC).", "Our DFT code, r²SCAN+rVV10 relaxation, 2 runs (32 atoms): 23 s (9 k-points, 7 steps) and 25 s (12 k-points, 6 steps) on 16 vCPUs (AMD EPYC).", "Our DFT code, r²SCAN+rVV10 single point with band energies, 3 runs (32 atoms, 12 k-points): from 38 s (bands at 50 k-points) to 60 s (bands at 63 k-points) on 16 vCPUs (AMD EPYC), summing to 2.3 min.", "Our DFT code, r²SCAN+rVV10+SOC single point with band energies (32 atoms, 9 k-points, bands at 15 k-points): 70 s on 16 vCPUs (AMD EPYC).", "Together these used 93 vCPU-minutes."]}}